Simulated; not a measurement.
{"formula": "La3NiAl2O9", "space_group": "P321", "property": "plasma frequency and Fermi velocity", "method": {"name": "r²SCAN+U (U = 2.4 eV on Ni)", "program": "The DFT code and BoltzTraP2 26.3.1", "known_error": "In our tests on 28 metals, its plasma frequencies missed the measured ones by 13% in the median and were mostly too high, most of all in the magnets Fe and FeSn, at 1.7 and 2.6 times the measured."}, "notes": ["These figures depend on the U, and this method can leave a real Mott insulator metallic.", "These are the figures of the magnetic order that is given, and can change much with that order.", "The remaining notes are on the crystal's structure and ground state.", "r²SCAN+U can choose the wrong magnetic order, or give one to a crystal that really has none."], "caution": "Some of these results are doubtful; see the notes after them.", "values": {"plasma_frequency_eV": null, "rms_fermi_velocity_1e5_m_per_s": null, "resistivity_times_mean_free_path_1e-16_ohm_m2": null, "spin_polarisation_of_current_percent": null}, "structure": {"cell": {"a": 5.401, "c": 13.138}, "sites": [["La", "1a", 0, 0, 0], ["La", "1b", 0, 0, 0.5], ["La", "2d", "1/3", "2/3", 0.166], ["La", "2d", "1/3", "2/3", 0.6673], ["Ni", "2d", "1/3", "2/3", 0.9143], ["Al", "2c", 0, 0, 0.2532], ["Al", "2d", "1/3", "2/3", 0.4174], ["O", "3e", 0.4576, 0, 0], ["O", "3f", 0.5346, 0, 0.5], ["O", "6g", 0.1209, 0.7938, 0.8308], ["O", "6g", 0.1311, 0.3332, 0.3344]], "relaxed_in": "r²SCAN+U (U = 2.4 eV on Ni)", "starting_structure": "a calculated one from the Open Quantum Materials Database"}, "ground_state": {"method": "r²SCAN+U", "program": "dft", "energy_above_hull_meV_per_atom": 11, "magnetic_order": "ferromagnetic", "kind_of_order_is_decided_in_this_method": false}, "notes_on_the_results": {"notes": ["BoltzTraP2 interpolated the bands from 12219 irreducible k-points. The sums over the Fermi surface are at 300 K, without spin–orbit coupling. The plasma frequency is Drude's, unscreened. All electrons are taken to have one mean free path λ, which isn't calculated. Correlations that make electrons heavier are left out. The figures below failed a check, so they are only a guide, and aren't given as values.", "The plasma frequency is 0.31 eV in the ab plane and 0.03 along c, with a root mean square of 0.25. The root-mean-square velocity is 1.68 × 10⁵ m/s.", "The resistivity times λ is 924 × 10⁻¹⁶ Ω m² in the ab plane and 72000 along c, with a harmonic mean of 1400. A product of over 999 isn't given as a value, since it is only rough, and the k-mesh's noise can make it far too low.", "The mean plasma frequency is 0.25 eV for the majority spin and 0.00 eV for the minority spin, which add in squares. In these sums the two spins have 0.01 and 0.00 states per eV and atom. With one relaxation time, the current's spin polarisation is 100%, in favour of the majority spin.", "With under 0.02 states per eV and atom at the Fermi level the sums are unsure, since the k-meshes may miss or misjudge such small pockets of carriers. The valence and conduction bands overlap by next to nothing, if at all, so the number of carriers depends strongly on the temperature.", "A plasma frequency under 0.2 eV may be mostly the k-mesh's noise.", "The remaining notes are on the crystal's structure and ground state.", "The magnetic order is undecided, since the lowest states are too close to rank with confidence.", "The Ni ions lie on a symmetry axis and, by a rough count from the net moment, may have their d level partly filled, and no run started from a Jahn–Teller distortion that alternates from ion to ion. So r²SCAN+U could have missed a gap that needs such a distortion, or an order of the orbitals or charges.", "The crystal comes out as a metal with its U, which suits insulators: a U favours moments, and an order of charges or orbitals that would open a gap can be missed."]}, "run_times": {"this_property": ["r²SCAN+U single point with band energies, 56 runs (30 atoms, 324 k-points, spin-polarised): from 71 s (bands at 31 k-points) to 5.4 min (bands at 394 k-points) on 16 vCPUs (AMD EPYC), summing to 3.6 h.", "BoltzTraP2, band interpolation and Boltzmann transport, 5 runs (30 atoms, 3 bands): from 3 s (31 irreducible k-points) to 11 s (1,429 irreducible k-points) on 4 vCPUs, summing to 24 s.", "BoltzTraP2, band interpolation and Boltzmann transport, 2 runs (30 atoms, 3 bands): 75 s (3,923 irreducible k-points) and 12 min (12,219 irreducible k-points) on 32 vCPUs (AMD EPYC).", "Together these used 65 vCPU-hours."]}}